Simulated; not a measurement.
{"formula": "CeO2", "space_group": "Fm-3m", "property": "a dopant's or impurity's charge states, levels and formation energy", "of": {"defect": "interstitial Ru"}, "series": ["Guests between the atoms in CeO2 (Fm-3m)", "Ru between the atoms in different crystals"], "results": {"r²SCAN": {"method": {"name": "r²SCAN supercell at one k-point, searched from several starting structures in PBEsol, corrected for its size, and set against HSE06's band edges, with the energies of the states that are stable or nearly so from a larger supercell of 117 atoms", "program": "VASP 6.6.1 for the supercells and the alignment of the band edges, and our DFT code for the host's permittivities, gap in HSE06 and competing phases, with our own scripts for the search, the relaxations and the size correction", "known_error": "As it's run here, against 10 measured levels of interstitials (all in Si or Ge), this method was 0.08 eV off on average, or 7% of the gap (18% at worst), where guessing mid-gap is 27% off. Any that it didn't find in the gap (2) count as at its edge. That passed our mark. As it's run here, against 33 measured levels of 4d and 5d metals on a site (21 in Si or Ge), this method was 0.18 eV off on average, or 14% of the gap (35% at worst), and mostly too high, where guessing mid-gap is 26% off. Any that it didn't find in the gap (5) count as at its edge. That passed our mark. The tests of the method as it's run here weren't blind: the calculation, and our rules for which values count, were refined after results on those cases had been seen, though nothing was fitted to them. Formation energies were checked only for 8 interstitial 3d metals in Si, and were 0.43 eV (16%) from measured ones on average, and mostly too low.", "formation_energies": "They are VASP's, all lowered by 0.21 eV, which is our DFT code's difference from it on single points at a charge of +4, each with its own elements. That is because VASP's PAW files here are lighter. At a charge of +2 the shifted energy still lies about 0.11 eV below our DFT code's."}, "values": {"host_band_gap_in_HSE06_eV": 3.63, "stable_charges": [4, 3, 2, 1], "further_charges_may_be_stable": true, "transition_levels": [{"charges": "+4/+3", "above_valence_band_eV": 2.01, "below_conduction_band_eV": 1.62}, {"charges": "+3/+2", "above_valence_band_eV": 2.21, "below_conduction_band_eV": 1.41}, {"charges": "+2/+1", "above_valence_band_eV": null, "below_conduction_band_eV": null}], "formation_energy_with_fermi_level_at_valence_band_top_eV": {"+4": -6.38, "+3": -4.37, "+2": -2.16, "+1": null}, "formation_energy_with_fermi_level_in_mid_gap_eV": null, "growth_for_these_energies": {"favours_the_defect": "most", "chemical_potentials_from_elements_at_0_K_eV": {"Ru": 0.0}, "in_equilibrium_with": ["elemental Ru"]}, "unpaired_electrons": {"+4": 0, "+3": 1, "+2": 0}, "capture_of_a_carrier": {"charge_before": 3, "captures": "hole", "zero_phonon_line_eV": 2.01, "relaxation_energy_eV": 1.12, "mean_phonon_energy_meV": 39, "huang_rhys_factor": 29.1, "classical_barrier_to_nonradiative_capture_eV": 0.17, "emission_peak_if_radiative_eV": 0.88, "emission_width_at_300_K_eV": 0.62}}, "bader_charges": {"method": "Bader's partition of r²SCAN's density in our DFT code, on VASP's structures and spins, in units of e. They are usually much smaller than formal charges.", "by_the_cell's_charge": {"+4": {"guest": 1.59, "nearest_neighbours": [{"element": "O", "count": 8, "mean_charge": -1.1, "in_the_perfect_crystal": -1.2}]}, "+3": {"guest": 1.4, "nearest_neighbours": [{"element": "O", "count": 8, "mean_charge": -1.14, "in_the_perfect_crystal": -1.2}]}, "+2": {"guest": 1.21, "nearest_neighbours": [{"element": "O", "count": 6, "mean_charge": -1.15, "in_the_perfect_crystal": -1.2}]}}}, "second_code": {"method": "Our DFT code repeated the stable states in r²SCAN as single points on VASP's structures and spins, with its own PAW files and its own energies of the elements. It then searched each for a lower electronic state, with the spin free and the atoms held. The structures, the band edges, any change in a larger supercell and any hydrogen-like estimate are taken from the first calculation, so those aren't checked.", "levels_above_valence_band": {"(+4/+3)": {"VASP_eV": 2.01, "dft_eV": 2.06, "difference_as_percent_of_the_gap": 1.5}, "(+3/+2)": {"VASP_eV": 2.21, "dft_eV": 2.27, "difference_as_percent_of_the_gap": 1.6}}, "search_by_charge": {"+4": "It found no state more than 0.05 eV lower.", "+3": "It found no state more than 0.05 eV lower.", "+2": "It found no state more than 0.05 eV lower."}}, "g0w0": {"method": "Our DFT code ran G₀W₀ from r²SCAN, without spin–orbit coupling, on the host's own cell, with a k-mesh of 4×4×4, and on the defect's closed shells, with the supercell's 60 sites and one k-point. A closed shell's quasiparticle gives the level with the atoms held, and our own code corrects that for the cell's size, taking its charge as a point. VASP's energy of the relaxation that follows is added where an electron leaves, and subtracted where one arrives. A level that takes several electrons at once is the mean of its steps. These levels weren't converged in the cell's size or checked against measurements, and a d or f level can depend strongly on the functional from which G₀W₀ starts.", "host's_gap_eV": 3.35, "levels": {"(+3/+2)": {"r²SCAN's_level_as_percent_of_HSE06's_gap": 61, "G₀W₀'s_level_above_its_valence_band_eV": 2.11, "as_percent_of_its_gap": 63, "steps": [{"from_charge": 2, "to_charge": 3, "G₀W₀'s_level_with_the_atoms_held_eV": 1.6, "r²SCAN's_relaxation_energy_eV": 0.63, "change_in_a_larger_supercell_eV": -0.12}]}}}}, "HSE06": {"method": {"name": "HSE06 supercell at one k-point, with the atoms relaxed from where r²SCAN left them after a search in PBEsol, and corrected for its size, with r²SCAN's changes of energy in a larger supercell of 117 atoms", "program": "Our DFT code, after the semilocal runs in VASP 6.6.1, with our own scripts for the search, the relaxations and the size correction", "known_error": "As it's run here, against 9 measured levels of interstitials (all in Si or Ge), this method was 0.13 eV off on average, or 12% of the gap (28% at worst), where guessing mid-gap is 26% off. Any that it didn't find in the gap (2) count as at its edge. That missed our pass mark, since it lacked over a fifth of the levels. It gave no value for 1 more. As it's run here, against 33 measured levels of 4d and 5d metals on a site (21 in Si or Ge), this method was 0.12 eV off on average, or 10% of the gap (32% at worst), and mostly too high, where guessing mid-gap is 26% off. Any that it didn't find in the gap (6) count as at its edge. That passed our mark. The tests of the method as it's run here weren't blind: the calculation, and our rules for which values count, were refined after results on those cases had been seen, though nothing was fitted to them."}, "values": {"host_band_gap_eV": 3.63, "stable_charges": null, "transition_levels": [{"charges": "+4/+3", "above_valence_band_eV": 2.1, "below_conduction_band_eV": 1.53}, {"charges": "+3/+2", "above_valence_band_eV": 2.23, "below_conduction_band_eV": 1.4}, {"charges": "+2/+1", "above_valence_band_eV": null, "below_conduction_band_eV": null}, {"charges": "+1/0", "above_valence_band_eV": null, "below_conduction_band_eV": null}], "capture_of_a_carrier": {"charge_before": 3, "captures": "hole", "zero_phonon_line_eV": 2.1, "relaxation_energy_eV": 1.58, "mean_phonon_energy_meV": 39, "huang_rhys_factor": 40.9, "classical_barrier_to_nonradiative_capture_eV": 0.04, "emission_peak_if_radiative_eV": null, "emission_width_at_300_K_eV": null}}}, "DD-RSH-CAM": {"method": {"name": "DD-RSH-CAM supercell at one k-point, with the atoms relaxed from where r²SCAN left them after a search in PBEsol, and corrected for its size, with r²SCAN's changes of energy in a larger supercell of 117 atoms", "program": "Our DFT code, after the semilocal runs in VASP 6.6.1, with our own scripts for the search, the relaxations and the size correction", "known_error": "As it's run here, against 9 measured levels of interstitials (all in Si or Ge), this method was 0.23 eV off on average, or 20% of the gap (54% at worst), and mostly too high, where guessing mid-gap is 26% off. Any that it didn't find in the gap (2) count as at its edge. That missed our pass mark, since it lacked over a fifth of the levels. It gave no value for 1 more. As it's run here, against 31 measured levels of 4d and 5d metals on a site (21 in Si or Ge), this method was 0.17 eV off on average, or 13% of the gap (32% at worst), and mostly too high, where guessing mid-gap is 25% off. Any that it didn't find in the gap (6) count as at its edge. That passed our mark. It gave no value for 2 more. The tests of the method as it's run here weren't blind: the calculation, and our rules for which values count, were refined after results on those cases had been seen, though nothing was fitted to them."}, "values": {"host_band_gap_eV": 5.13, "stable_charges": null, "transition_levels": [{"charges": "+4/+3", "above_valence_band_eV": 2.24, "below_conduction_band_eV": 2.9}, {"charges": "+3/+2", "above_valence_band_eV": 2.64, "below_conduction_band_eV": 2.5}, {"charges": "+2/+1", "above_valence_band_eV": null, "below_conduction_band_eV": null}, {"charges": "+1/0", "above_valence_band_eV": null, "below_conduction_band_eV": null}], "capture_of_a_carrier": {"charge_before": 2, "captures": "hole", "zero_phonon_line_eV": 2.64, "relaxation_energy_eV": 0.78, "mean_phonon_energy_meV": 62, "huang_rhys_factor": 12.5, "classical_barrier_to_nonradiative_capture_eV": 1.11, "emission_peak_if_radiative_eV": 1.86, "emission_width_at_300_K_eV": 0.57}}}}, "agreement": "This defect has no settled list of stable charges in HSE06 or DD-RSH-CAM, so the functionals aren't compared on those, or on whether it has donor or acceptor levels. Of the levels that can be compared, (+4/+3) differs most: r²SCAN, HSE06 and DD-RSH-CAM put it 55%, 58% and 44% of the way up their gaps, and differ by 14% of the gap. Levels that aren't settled in r²SCAN, HSE06 and DD-RSH-CAM are left out of this comparison, and may differ more. These results aren't independent: the hybrids start from r²SCAN's structures and spins, or from each other's, and try no other charge, and r²SCAN takes HSE06's band edges.", "explaining_quantities": {"about": "These are for the first supercell, and the charges that came out stable, except those whose energy is only an estimate. Each functional relaxes from the last one's structure, and stops once it's predicted to gain under 8 meV more (16 in r²SCAN, after its first step), so distances may be a few hundredths of an Å off its own minimum, or still the last one's. One k-point can split bonds that should be equal, by as much as 6% for a soft centre in a narrow gap, and so a splitting of that size doesn't show a real distortion. A guest's move off its site may be false too. Orbitals are Kohn–Sham ones at the supercell's one k-point, which misses the band edges, and count from that functional's own valence-band top with no correction for the cell's charge, so they aren't transition levels. The nearest atoms needn't all be bonded.", "host_band_edges_on_r²SCAN's_structure_with_the_mean_potentials_aligned": {"r²SCAN": {"valence_band_top_eV": 0.0, "conduction_band_bottom_eV": 2.16}, "HSE06": {"valence_band_top_eV": -0.56, "conduction_band_bottom_eV": 3.07}}, "host_static_permittivity_in_r²SCAN_principal_values": [28.2, 28.2, 28.2], "r²SCAN": {"moments_and_shares": "within VASP's atomic spheres", "by_charge": {"+4": {"nearest_atoms_Å": {"O": [2.14, 2.14, 2.14, 2.14, 2.14, 2.14, 2.14, 2.14]}, "largest_move_of_a_host_atom_Å": 0.22, "the_cell's_moment_μB": 0, "highest_filled_orbital": {"eV": -0.18, "percent_on_the_guest": 0}, "lowest_empty_orbital": {"eV": 2.13, "percent_on_the_guest": 4}}, "+3": {"nearest_atoms_Å": {"O": [2.12, 2.12, 2.12, 2.12, 2.12, 2.12, 2.46, 2.46]}, "largest_move_of_a_host_atom_Å": 0.25, "the_cell's_moment_μB": 1, "moment_on_the_guest_μB": 0.76, "highest_filled_orbital": {"eV": 1.06, "percent_on_the_guest": 51}, "lowest_empty_orbital": {"eV": 2.16, "percent_on_the_guest": 2}}, "+2": {"nearest_atoms_Å": {"O": [2.11, 2.11, 2.11, 2.11, 2.12, 2.12, 2.63, 2.63]}, "largest_move_of_a_host_atom_Å": 0.28, "the_cell's_moment_μB": 0, "highest_filled_orbital": {"eV": 1.62, "percent_on_the_guest": 58}, "lowest_empty_orbital": {"eV": 2.17, "percent_on_the_guest": 0}}}}, "HSE06": {"moments_and_shares": "Hirshfeld's and Voronoi's, in our DFT code", "by_charge": {"+4": {"is_settled": false, "nearest_atoms_Å": {"O": [2.12, 2.12, 2.13, 2.12, 2.13, 2.13, 2.13, 2.13]}, "largest_move_of_a_host_atom_Å": 0.23, "the_cell's_moment_μB": 0, "highest_filled_orbital": {"eV": -0.16, "percent_on_the_guest": 0}, "lowest_empty_orbital": {"eV": 3.69, "percent_on_the_guest": 4}}, "+3": {"is_settled": false, "nearest_atoms_Å": {"O": [2.1, 2.1, 2.1, 2.1, 2.1, 2.1, 2.52, 2.52]}, "largest_move_of_a_host_atom_Å": 0.28, "the_cell's_moment_μB": 1, "moment_on_the_guest_μB": 0.77, "highest_filled_orbital": {"eV": 0.78, "percent_on_the_guest": 43}, "lowest_empty_orbital": {"eV": 3.5, "percent_on_the_guest": 38}}, "+2": {"is_settled": false, "nearest_atoms_Å": {"O": [2.1, 2.1, 2.1, 2.1, 2.11, 2.11]}, "largest_move_of_a_host_atom_Å": 0.34, "the_cell's_moment_μB": 0, "highest_filled_orbital": {"eV": 1.67, "percent_on_the_guest": 60}, "lowest_empty_orbital": {"eV": 3.71, "percent_on_the_guest": 0}}}}, "DD-RSH-CAM": {"moments_and_shares": "Hirshfeld's and Voronoi's, in our DFT code", "by_charge": {"+4": {"is_settled": false, "nearest_atoms_Å": {"O": [2.12, 2.12, 2.12, 2.12, 2.12, 2.12, 2.12, 2.12]}, "largest_move_of_a_host_atom_Å": 0.24, "the_cell's_moment_μB": 0, "highest_filled_orbital": {"eV": -0.07, "percent_on_the_guest": 1}, "lowest_empty_orbital": {"eV": 4.83, "percent_on_the_guest": 42}}, "+3": {"is_settled": false, "nearest_atoms_Å": {"O": [2.09, 2.09, 2.09, 2.09, 2.09, 2.09, 2.54, 2.54]}, "largest_move_of_a_host_atom_Å": 0.29, "the_cell's_moment_μB": 1, "moment_on_the_guest_μB": 0.82, "highest_filled_orbital": {"eV": 0.58, "percent_on_the_guest": 40}, "lowest_empty_orbital": {"eV": 4.43, "percent_on_the_guest": 58}}, "+2": {"is_settled": false, "nearest_atoms_Å": {"O": [2.11, 2.11, 2.11, 2.11, 2.11, 2.11]}, "largest_move_of_a_host_atom_Å": 0.34, "the_cell's_moment_μB": 0, "highest_filled_orbital": {"eV": 1.7, "percent_on_the_guest": 62}, "lowest_empty_orbital": {"eV": 5.2, "percent_on_the_guest": 0}}}}}, "structure": {"host": {"relaxed_in": "r²SCAN", "relaxed_by": "our DFT code", "cell": {"a": 5.438}, "sites": [["Ce", "4a", 0, 0, 0], ["O", "8c", 0.25, 0.25, 0.25]], "starting_structure": "a measured one from the Crystallography Open Database"}, "defect_in_r²SCAN": {"supercell_vectors_Å": [[-2.719, 5.438, 8.156], [8.156, 5.438, 2.719], [-8.156, 5.438, -2.719]], "the_16_nearest_atoms_from_the_guest_by_charge_Å": {"+4": [["O", -1.24, -1.23, 1.23], ["O", 1.23, 1.23, 1.24], ["O", 1.24, -1.24, -1.23], ["O", -1.23, 1.24, -1.24], ["O", 1.24, 1.24, -1.23], ["O", -1.23, -1.24, -1.24], ["O", 1.23, -1.24, 1.24], ["O", -1.24, 1.24, 1.23], ["Ce", 0.01, 0.0, -2.89], ["Ce", 2.89, 0.0, 0.01], ["Ce", -0.02, 0.0, 2.89], ["Ce", -2.89, 0.0, -0.01], ["Ce", 0.0, 2.91, 0.0], ["Ce", 0.0, -2.91, 0.0], ["O", 4.06, 1.38, 1.39], ["O", 1.38, 1.37, -4.06]], "+3": [["O", 1.25, 1.16, -1.25], ["O", -1.26, -1.16, 1.25], ["O", -1.17, -1.25, -1.25], ["O", 1.17, 1.25, 1.25], ["O", 1.24, -1.25, 1.18], ["O", -1.24, 1.25, -1.18], ["O", -1.42, 1.43, 1.41], ["O", 1.42, -1.43, -1.41], ["Ce", 2.88, -0.04, -0.02], ["Ce", -2.88, 0.04, 0.02], ["Ce", 0.04, -0.04, -2.88], ["Ce", -0.04, 0.04, 2.88], ["Ce", -0.04, 2.89, 0.03], ["Ce", 0.03, -2.89, -0.03], ["O", -1.37, -4.02, 1.38], ["O", 1.37, 4.02, -1.38]], "+2": [["O", 1.27, 1.12, -1.26], ["O", -1.27, -1.12, 1.26], ["O", -1.13, -1.27, -1.26], ["O", 1.13, 1.27, 1.26], ["O", -1.25, 1.26, -1.15], ["O", 1.25, -1.26, 1.15], ["O", -1.52, 1.54, 1.49], ["O", 1.52, -1.54, -1.49], ["Ce", 0.07, -0.06, -2.86], ["Ce", -2.86, 0.07, 0.04], ["Ce", -0.07, 0.07, 2.86], ["Ce", 2.87, -0.06, -0.04], ["Ce", 0.05, -2.88, -0.05], ["Ce", -0.05, 2.88, 0.06], ["O", -1.36, -3.98, 1.37], ["O", 1.36, 3.99, -1.37]]}}}, "notes": {"on all the methods": ["Charges from +4 to 0 were calculated, in a supercell of 60 atoms whose images lie 10.2 Å apart. There, at one mean-value k-point, away from Γ, VASP relaxed 32 defect structures with PBEsol, and then, with r²SCAN, the best at each charge that the defect held. A relaxation stops, often at its first step in the second functional, once it is predicted to gain under 4 meV more in the first or 8 meV in the second (16 after its first step), and that gain is counted. One that runs out of steps may have up to 50 meV left. The size correction (after Kumagai and Oba) uses a static permittivity of 28. Of the structures in PBEsol, 20 began from random places, at charges of +4, +3 and +2. Where PBEsol left other forms near the best there, the lowest few were relaxed in r²SCAN too. Last, four in PBEsol began from the best structure of a nearby charge. That stage found no clearly lower state that is counted.", "No charge more positive than +4 was calculated, though it may reach one, so a level may be missing, and the formation energy too high.", "Only its likeliest places and some random ones were calculated, so a lower one may have been missed.", "A guest that takes a host atom's site, and leaves that atom between the others, can count as this defect too, but the search often misses such forms. The values aren't compared with those of the two as separate defects, which may cost less.", "Only the nearest neighbours are listed, so longer bonds may be left out.", "Every value leaves out spin–orbit coupling, which in r²SCAN narrows the host's gap by 0.07 eV (3%).", "The host was relaxed with its symmetry kept. On a coarser k-mesh that both codes took, VASP's gap with the supercell's PAW files differs from our DFT code's in HSE06 by −0.149 eV (−4.1%), and in DD-RSH-CAM by −0.248 eV (−4.8%). The conduction-band bottom is set by our DFT code's gap, so depths below it from VASP's cells would change by as much against VASP's own.", "DD-RSH-CAM's share of exact exchange comes from the electronic permittivity in r²SCAN, and wasn't made self-consistent. Fitted to the screening in the random-phase approximation on r²SCAN's bands, its inverse range is 1.46 Å⁻¹.", "The search can still miss a lower structure. In 91 settled defects of a random sample, twelve further random starting structures at each charge that they held lowered the least energy at some Fermi level by over 0.1 eV in 11, in r²SCAN's first supercell. The median of those falls was 0.4 eV (17% of the gap), and the largest 1.9 eV. Counting unstable charges too, 27 of 424 states fell by over 0.1 eV. This record's values include no such further random structures.", "To scale any error here, 0.1 eV is 2.8% of this crystal's gap in HSE06. The tests and other runs of ours that the methods' notes cite mostly used earlier builds of the programs."], "on r²SCAN": ["Aligned by the mean electrostatic potential, HSE06's valence-band top lies 0.56 eV below r²SCAN's, and its conduction-band bottom 0.91 eV above r²SCAN's, whose gap is 2.16 eV with the supercell's settings. Unless it is said below, a deep level stays put while those edges move, so its depth changes by that edge's shift.", "With r²SCAN, VASP also relaxed the states that are stable or nearly so in a larger supercell, of 117 atoms whose images lie 12.8 Å apart, and corrected them likewise. That changed their energies by +0.06 eV at +4, +0.03 eV at +3 and −0.09 eV at +2. The results include those changes, while the structures and the relaxation that follows a capture are the first cell's. Any other charge takes the change of the nearest one that was repeated. Counting from the valence-band top, the first cell alone gave (+4/+3) at 2.04 eV; (+3/+2) at 2.33 eV; (+2/+1) not settled; (+1/0) not settled. A still larger cell might move (+3/+2) by up to as much again, either way.", "The level (+2/+1) isn't settled: at a charge of +1, its electron might trap itself in so polar a crystal, and no distortion that would trap it was calculated. It isn't known whether the defect can turn negative.", "At a charge of +2, it has 6 O at 2.12 Å. At a charge of +3, with one unpaired electron and 68% of the atoms' spin on one Ru, it has 8 O at 2.12 to 2.46 Å. At a charge of +4, it has 8 O at 2.14 Å.", "At a charge of +3 the defect can capture a hole from the valence-band top, which frees 2.01 eV. The atoms then move, by 2.7 amu^½ Å in mass-weighted distance, and give 1.12 eV to phonons, so the emission peaks at 0.88 eV. Of that relaxation, 0.29 eV is the correction for the cell's size, mostly for the ions' polarisation beyond it. The motion and its forces are only those within the cell. By the forces that set off that motion, the phonons' mean energy is 39 meV, and so the Huang–Rhys factor is 29. That makes the band 0.49 eV wide at half its height in the cold, and 0.62 eV at 300 K. The two states' parabolas cross 0.17 eV up, which is the classical barrier to capture without light. Any error in HSE06's gap passes into these energies. Stiff modes rule the phonons' mean energy, so the Huang–Rhys factor is a lower bound. This isn't the light of a transition within Ru's own d or f shells, which wasn't calculated. In our tests of an earlier version of this method in GaN, emission peaks were 0.15 to 0.9 eV too low, or 4 to 26% of its gap.", "Where Ru has a partly filled d or f shell, its levels are less sure, since r²SCAN misplaces such a shell. Much of the conduction-band bottom lies on Ce, whose 4f levels r²SCAN misplaces, so the defect's levels are less sure than usual.", "These further numbers aren't settled. With a calculated band mass of 3.3 free-electron masses, a hydrogen-like model would bind the electron at a charge of +1 by roughly 0.23 eV, though it doesn't hold for so tight an orbit.", "Whether a charge more negative than +1 is stable isn't known, since that turns on an energy that this method can't give.", "These numbers aren't settled, and are only for information. With the Fermi level at the valence-band top, the formation energy came out at 1.30 eV or less at a charge of +1 and 4.87 eV or less at 0. A bound isn't a run's energy, but that of the next charge with a weakly bound carrier added. In mid-gap the formation energy came out at 0.88 eV.", "With the Fermi level less than 1.59 eV above the valence-band top its energy is below zero, so it would form until it had pushed the Fermi level back.", "The size correction reaches 1.8 eV in the first supercell, so the energy at a charge of +4 is less sure. The charge +3 is stable by only 0.10 eV, which is within this method's error, so it may not be stable at all. HSE06 often makes so wide a gap too narrow, by a few tenths of an eV or, in the widest, by over 2 eV, so levels may lie further from one edge or both than is given, and one just inside the true gap may be missed. The edges' error also passes into the formation energies of charged states, and of those with a shallow or localised carrier.", "The chemical potentials rest on energies at 0 K in r²SCAN, by our DFT code, of the elements, the host and any competing phases, each relaxed within its symmetry and searched for lower magnetic states in small cells. Those phases were picked from lists of known and predicted crystals by earlier calculations and learned potentials' estimates, so one may have been missed. Unmeasured cells that seem to be only the host with a little of the guest weren't counted."], "on HSE06": ["Our DFT code then relaxed the perfect cell and three of the defect's structures in HSE06, on the same lattice. The perfect cell's atoms hardly moved. The valence-band top is the perfect cell's highest level, moved by HSE06's step from its k-point to the true top, and the gap of 3.6 eV is HSE06's by our DFT code.", "At each structure's end our DFT code searched for a lower electronic state, with the net spin free. The atoms were held in that search, so it can miss a state that is lower only once they have moved. For the states that count it found none more than 0.03 eV lower.", "With r²SCAN, VASP also relaxed the states that are stable or nearly so in a larger supercell, of 117 atoms whose images lie 12.8 Å apart, and corrected them likewise. That changed their energies by +0.06 eV at +4, +0.03 eV at +3 and −0.09 eV at +2. HSE06 wasn't run in that cell, and its energies at those charges are given the same changes. A still larger cell might move a level by up to as much again, either way. Any other charge takes the change of the nearest one that was repeated.", "As the Fermi level rises through the gap, the defect's charge seems to go from +4 to +3, then +2, then +1, then 0. (+4/+3) lies 2.10 eV above the valence-band top and 1.53 eV below the conduction-band bottom. (+3/+2) lies 2.23 eV above the valence-band top and 1.40 eV below the conduction-band bottom. (+2/+1) isn't settled: at a charge of +1, its electron might trap itself in so polar a crystal, and no distortion that would trap it was calculated. (+1/0) isn't settled: at a charge of +1, its electron might trap itself in so polar a crystal, and no distortion that would trap it was calculated. It isn't known whether the defect can turn negative.", "Counting from the valence-band top, the study from r²SCAN's energies, in the same gap, has (+4/+3) at 2.01 eV; (+3/+2) at 2.21 eV; (+2/+1) not settled; (+1/0) not settled. Not all of that study's levels are settled.", "At a charge of +2, it has 6 O at 2.10 Å. At a charge of +3, with one unpaired electron and 76% of the atoms' spin on one Ru, it has 8 O at 2.10 to 2.52 Å. At a charge of +4, it has 8 O at 2.13 Å.", "The defect's own relaxation in HSE06 gained 0.04 eV at +4, 0.05 eV at +3 and 0.08 eV at +2.", "At a charge of +3 the defect can capture a hole from the valence-band top, which frees 2.10 eV. The atoms then move, by 3.3 amu^½ Å in mass-weighted distance, and give 1.58 eV to phonons, so the emission peaks at 0.52 eV. Of that relaxation, 0.44 eV is the correction for the cell's size, mostly for the ions' polarisation beyond it. The motion and its forces are only those within the cell. By the forces that set off that motion, the phonons' mean energy is 39 meV, and so the Huang–Rhys factor is 41. That makes the band 0.58 eV wide at half its height in the cold, and 0.73 eV at 300 K. The two states' parabolas cross 0.04 eV up, which is the classical barrier to capture without light. Any error in HSE06's gap passes into these energies. Stiff modes rule the phonons' mean energy, so the Huang–Rhys factor is a lower bound. This isn't the light of a transition within Ru's own d or f shells, which wasn't calculated. By these energies so much of what the capture frees goes to phonons that it would hardly give light, so its peak and width are only for information. This hybrid's light, as it's calculated here, wasn't checked against measurement.", "Where Ru has a partly filled d or f shell, its levels are less sure, since its starting structures and spins come from semilocal functionals, and a hybrid too can misplace such a shell. Much of the conduction-band bottom lies on Ce, whose 4f levels r²SCAN misplaces, so the defect's levels are less sure than usual.", "The charge +3 is stable by only 0.06 eV, which is within this method's error, so it may not be stable at all. HSE06 often makes so wide a gap too narrow, by a few tenths of an eV or, in the widest, by over 2 eV, so levels may lie further from one edge or both than is given, and one just inside the true gap may be missed."], "on DD-RSH-CAM": ["Our DFT code then relaxed the perfect cell and three of the defect's structures in DD-RSH-CAM, on the same lattice. The perfect cell's atoms hardly moved. The valence-band top is the perfect cell's highest level, moved by DD-RSH-CAM's step from its k-point to the true top, and the gap of 5.1 eV is DD-RSH-CAM's by our DFT code. DD-RSH-CAM's share of exact exchange falls from 100% at short range to 15% at long range, which is the inverse of the crystal's electronic permittivity, and is half way between at 0.3 Å. Where a band edge is made of f levels, DD-RSH-CAM's gap can be far too wide. In our tests of CeO₂ and ThO₂, whose f shells are empty, it is 5.0 and 7.3 eV, where HSE06 gives 3.6 and 6.1.", "At each structure's end our DFT code searched for a lower electronic state, with the net spin free. The atoms were held in that search, so it can miss a state that is lower only once they have moved. For the states that count it found none more than 0.03 eV lower.", "With r²SCAN, VASP also relaxed the states that are stable or nearly so in a larger supercell, of 117 atoms whose images lie 12.8 Å apart, and corrected them likewise. That changed their energies by +0.06 eV at +4, +0.03 eV at +3 and −0.09 eV at +2. DD-RSH-CAM wasn't run in that cell, and its energies at those charges are given the same changes. A still larger cell might move a level by up to as much again, either way. Any other charge takes the change of the nearest one that was repeated.", "As the Fermi level rises through the gap, the defect's charge seems to go from +4 to +3, then +2, then +1, then 0. (+4/+3) lies 2.24 eV above the valence-band top and 2.90 eV below the conduction-band bottom. (+3/+2) lies 2.64 eV above the valence-band top and 2.50 eV below the conduction-band bottom. (+2/+1) isn't settled: at a charge of +1, its electron might trap itself in so polar a crystal, and no distortion that would trap it was calculated. (+1/0) isn't settled: at a charge of +1, its electron might trap itself in so polar a crystal, and no distortion that would trap it was calculated. It isn't known whether the defect can turn negative.", "Counting from the valence-band top, the study from r²SCAN's energies, in HSE06's gap of 3.6 eV, has (+4/+3) at 2.01 eV; (+3/+2) at 2.21 eV; (+2/+1) not settled; (+1/0) not settled. That puts (+4/+3) 1.62 eV and (+3/+2) 1.41 eV below HSE06's conduction-band bottom. Not all of that study's levels are settled.", "At a charge of +2, it has 6 O at 2.11 Å. At a charge of +3, with one unpaired electron and 77% of the atoms' spin on one Ru, it has 8 O at 2.09 to 2.54 Å. At a charge of +4, it has 8 O at 2.12 Å.", "The defect's own relaxation in DD-RSH-CAM gained 0.08 eV at +4, 0.10 eV at +3 and 0.15 eV at +2.", "At a charge of +2 the defect can capture a hole from the valence-band top, which frees 2.64 eV. The atoms then move, by 2.0 amu^½ Å in mass-weighted distance, and give 0.78 eV to phonons, so the emission peaks at 1.86 eV. Of that relaxation, 0.32 eV is the correction for the cell's size, mostly for the ions' polarisation beyond it. The motion and its forces are only those within the cell. By the forces that set off that motion, the phonons' mean energy is 62 meV, and so the Huang–Rhys factor is 12. That makes the band 0.52 eV wide at half its height in the cold, and 0.57 eV at 300 K. The two states' parabolas cross 1.1 eV up, which is the classical barrier to capture without light. Any error in DD-RSH-CAM's gap passes into these energies. Stiff modes rule the phonons' mean energy, so the Huang–Rhys factor is a lower bound. This isn't the light of a transition within Ru's own d or f shells, which wasn't calculated. This hybrid's light, as it's calculated here, wasn't checked against measurement.", "Where Ru has a partly filled d or f shell, its levels are less sure, since its starting structures and spins come from semilocal functionals, and a hybrid too can misplace such a shell. Much of the conduction-band bottom lies on Ce, whose 4f levels r²SCAN misplaces, so the defect's levels are less sure than usual."]}, "run_times": ["HSE06 single point, with a search for lower states, in our DFT code, 2 runs (60 to 61 atoms): 368 to 539 s each on 8 vCPUs (AMD EPYC, Intel Xeon).", "HSE06 relaxation, with a search for lower states, in our DFT code, 4 runs (60 to 61 atoms): 157 to 2,323 s each on 8 vCPUs (AMD EPYC, Intel Xeon).", "HSE06 band edges of the host in our DFT code (3 atoms): 9 s on 16 vCPUs (AMD EPYC).", "DD-RSH-CAM single point, with a search for lower states, in our DFT code, 2 runs (60 to 61 atoms): 804 to 1,995 s each on 8 vCPUs (AMD EPYC, Intel Xeon).", "DD-RSH-CAM relaxation, with a search for lower states, in our DFT code, 4 runs (60 to 61 atoms): 226 to 5,307 s each on 8 vCPUs (AMD EPYC, Intel Xeon).", "DD-RSH-CAM band edges of the host in our DFT code (3 atoms): 10 s on 16 vCPUs (AMD EPYC).", "HSE06 single point of a reference in our DFT code (2 atoms): 45 s on 8 vCPUs (AMD EPYC).", "r²SCAN single point, with a search for lower states, in our DFT code, 4 runs (60 to 61 atoms): 41 to 316 s each on 8 vCPUs (AMD EPYC, Intel Xeon).", "r²SCAN single point of a reference in our DFT code (2 atoms): 10 s on 8 vCPUs (AMD EPYC).", "G₀W₀ of the host in our DFT code (3 atoms): 9 s on 16 vCPUs (AMD EPYC).", "G₀W₀ of a doped supercell in our DFT code (61 atoms): 231 s on 16 vCPUs (Intel Xeon)."]}